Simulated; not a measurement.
{"formula": "Y4PS3", "space_group": "I4/mmm", "property": "relaxed structure and formation energy", "method": {"name": "r²SCAN", "program": "dft", "known_error": "On compounds other than oxides and halides in our tests, it missed measured formation enthalpies by 0.06 eV per atom and volumes by 1.6% on average. Its competing phases and elements may have used one too. Put on one zero, their energies agreed within 0.13 meV per atom in nine of ten, but about one magnetic run in fifty ended in another state."}, "notes": ["A learned potential took the relaxation's first steps, and DFT finished it. No distortion of lower symmetry was looked for, except any that an order of spins or orbitals brings, so the crystal may be unstable against one.", "The hull is built from a list of measured and predicted phases of these elements, in the same method. Most of those were relaxed by a learned potential and then loosely by DFT, which in a few left the potential's cell as it was.", "In our tests the cohesive energies of 22 transition metals missed by 0.4 eV per atom on average, and a compound carries its elements' errors in proportion.", "The states at the Fermi level are averaged over about 0.1 eV.", "A label such as Y1 counts that element's sites, in the structure's order.", "The formation energy is relative to hcp Y (ferromagnetic in r²SCAN, unlike the real metal; the moments lower that metal by about 40 meV per Y atom), black P (measured enthalpies usually start from red P or else from white P, which lies higher) and orthorhombic S₈."], "structure": {"cell": {"a": 5.563, "c": 11.145}, "sites": [["Y", "4c", 0, 0.5, 0], ["Y", "4e", 0, 0, 0.2441], ["P", "2a", 0, 0, 0], ["S", "2b", 0, 0, 0.5], ["S", "4d", 0, 0.5, 0.25]], "relaxed_in": "r²SCAN", "before_relaxation": {"source": "a calculated one from the Alexandria database", "space_group": "I4/mmm", "cell": {"a": 5.568, "c": 11.183}, "sites": [["Y", "4c", 0, 0.5, 0], ["Y", "4e", 0, 0, 0.2444], ["P", "2a", 0, 0, 0], ["S", "2b", 0, 0, 0.5], ["S", "4d", 0, 0.5, 0.25]]}}, "values": {"formation_energy_eV_per_atom": -2.216, "energy_above_hull_meV_per_atom": 0, "cohesive_energy_eV_per_atom": 5.81, "band_gap_eV": 0.0, "states_at_fermi_level_per_eV_per_atom": 0.37, "unenhanced_sommerfeld_coefficient_mJ_per_K2_per_mol_of_atoms": 0.88, "density_g_per_cm3": 4.65, "volume_Å3_per_atom": 21.56, "magnetic_order": "none", "dimensions_of_bonding": 3, "is_polar": false, "nearest_neighbours_Å": {"Y–P": 2.72, "Y–S": 2.78}, "neighbours": {"Y1": "2 P at 2.78 Å and 4 S (2 at 2.78 and 2 at 2.79 Å) [YP₂S₄ octahedron]", "Y2": "1 P at 2.72 Å and 5 S (4 at 2.78 and 1 at 2.85 Å) [YPS₅ octahedron]", "P": "6 Y (2 at 2.72 and 4 at 2.78 Å)", "S1": "6 Y (4 at 2.78 and 2 at 2.85 Å)", "S2": "6 Y (4 at 2.78 and 2 at 2.79 Å)"}, "shortest_distances_of_other_pairs_Å": {"Y–Y": 3.89}, "lowest_mixture_of_other_formulas": [{"formula": "Y3PS2", "space_group": "Immm", "share_of_atoms": 0.5, "formation_energy_eV_per_atom": -2.194, "structure_is_from": "Alexandria"}, {"formula": "Y6PS5", "space_group": "C2/m", "share_of_atoms": 0.5, "formation_energy_eV_per_atom": -2.235, "structure_is_from": "Alexandria"}], "energy_above_that_mixture_meV_per_atom": -2}, "notes_on_the_results": {"notes": ["Through its 2 P and 4 S, Y1 shares edges with 12 Y, and corners with 6 Y (Y–S/P–Y 180°). Through its 1 P and 5 S, Y2 shares edges with 12 Y, and corners with 6 Y (Y–P/S–Y 177 to 180°).", "Another structure of this formula, one built by analogy with a form of Y₄PSe₃, in space group Cmmm, lies 4 meV per atom above the crystal, which counts as a tie, and has nearly the same volume.", "The relaxed crystal is itself among the listed phases, one from Alexandria.", "No lower state came from starting with parallel spins."]}, "run_times": {"relaxation_and_ground_state": ["The learned potential PET-MAD, first guess at the structure, which DFT may not use (8 atoms): 14 s on 4 vCPUs (AMD EPYC).", "r²SCAN single point, 5 runs (8 atoms): from 6 s (200 k-points, light settings) to 16 s (600 k-points) on 4 vCPUs (AMD EPYC), summing to 50 s.", "r²SCAN relaxation (8 atoms, 245 k-points, 4 steps): 17 s on 4 vCPUs (AMD EPYC).", "r²SCAN single point with band energies (8 atoms, 245 k-points, bands at 114 k-points): 18 s on 4 vCPUs (AMD EPYC).", "Together these used 6.6 vCPU-minutes."]}}